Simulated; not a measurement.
{"formula": "Fe2CoSi", "space_group": "Immm", "property": "Bader charges", "method": {"name": "r²SCAN, with Bader's analysis of the density", "program": "our DFT code", "known_error": "In our tests on over 100 crystals, our DFT code's and VASP's mean charges of an element differed by 0.01 e in the median, and by about 0.3 e at most, in perchlorates, where our DFT code's match a calculation with all the electrons."}, "notes": ["A Bader charge is not an oxidation state: in a salt it's usually smaller, and in an alloy it also counts how the atoms share the space.", "Our own script averages the atoms' charges, and gives any maximum of the density on a bond between two like atoms of a non-metal or metalloid to those atoms.", "Electrons between the atoms, as in an electride, count as an atom's unless the density has a maximum there.", "The remaining notes are on the crystal's structure and ground state.", "r²SCAN puts the magnetic metals Cr, Fe and Co too low in energy beside many of their compounds, so one that has been made can seem unstable, most of all where that element is among its competing phases.", "r²SCAN can give a metal moments that are too large, or that the real one lacks, and can choose the wrong order."], "caution": "The crystal's structure or ground state is in some doubt; see the notes after the results.", "structure": {"cell": {"a": 2.896, "b": 3.879, "c": 7.921}, "sites": [["Fe", "4i", 0, 0, 0.2469], ["Co", "2b", 0, 0.5, 0.5], ["Si", "2d", 0.5, 0, 0.5]], "relaxed_in": "r²SCAN", "starting_structure": "a calculated one from the Alexandria database"}, "values": {"mean_charges_e": {"Fe": 0.16, "Co": -0.31, "Si": -0.01}, "mean_basin_volumes_Å3": {"Fe": 10.5, "Co": 11.3, "Si": 12.2}}, "ground_state": {"method": "r²SCAN", "program": "our DFT code", "energy_above_hull_meV_per_atom": 78, "magnetic_order": "ferromagnetic"}, "notes_on_the_results": {"notes": ["The remaining notes are on the crystal's structure and ground state.", "Another structure of this formula, one from the Materials Project in space group F-43m, lies 65 meV per atom below the crystal."]}, "run_times": {"this_property": ["Our DFT code, r²SCAN single point with Bader charges (4 atoms, 5,488 k-points, spin-polarised): 52 s on 16 vCPUs (Intel Xeon)."]}}